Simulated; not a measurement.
{"material": "amorphous Ti₆₆La₃₄ oxide", "family": "amorphous high-κ oxides", "design": {"base": "Ti", "second": "La", "second_percent": 34, "third": null, "third_percent": 0, "fourth": null, "fourth_percent": 0, "nitrogen": 0}, "nominal_atomic_percent": {"La": 12.01, "O": 64.66, "Ti": 23.32}, "method": "One cell of this glass, which learned potentials quenched from the melt and DFT then relaxed. One cell's values scatter about the glass's. Springs kept the hot anions from pairing. So fast a quench leaves more disorder than a real glass has, and the composition may really crystallise or unmix. VASP then calculated the cells in r²SCAN+rVV10 at one k-point, without spin. A learned potential proposes how the ions follow a strain or a field, and directions in which it slides are pinned. That can leave one cell's modulus a fifth too high. The moduli are Voigt's averages, an upper bound. Neighbours are counted within 1.32 times the cation's usual distance to its three nearest anions, and their means are over the cations. The mean bond length averages each kind of bond's median. The formation energy is from the elements' crystals and molecules, with no correction. The electrons' responses are plain r²SCAN's. The spectrum is of independent electrons on a finer mesh, with the empty bands raised by HSE06's shift. Tauc's line is fitted where α is 30,000 to 200,000 per cm, and no gap is given where it ends well below the cells' lowest transitions. The index is at 633 nm, from ε∞ in a finite field, with that spectrum's dispersion.", "check_against_measurements": {"summary": "Against measurements on dense films and bulk glasses of oxides and oxynitrides, this method's mean error, and its root-mean-square error in a change, were: density 1% low and 5% (45 cases); Young's modulus 18% low and 21% (29 cases); index 1% high and 3% (34 cases); dielectric constant κ 3% low and 37% (76 cases); Tauc gap 13% low and 23% (31 cases, and 1 with no value). Over amorphous materials of all sorts, they were 1% high and 2% for 50 bond lengths, and 1% high and 13% for 53 coordination numbers. No formation energy or thermal conductivity was compared.", "properties": {"density": {"bar": "met", "least_change_taken_as_resolved": "12%"}, "Young's modulus": {"bar": "missed, with an error in a change of 21% (23% among films), against a bar of 11% and 64% for predicting no change", "least_change_taken_as_resolved": "26%"}, "refractive index": {"bar": "missed, with an error in a change of 4.1% among films, against a bar of 3.5% and 19% for predicting no change", "least_change_taken_as_resolved": "7%"}, "dielectric constant κ": {"bar": "missed, with an error in a change of 37% (45% among films), against a bar of 15% and 90% for predicting no change", "least_change_taken_as_resolved": "57%"}, "Tauc gap": {"bar": "missed, with an error in a change of 23%, against a bar of 9% and 39% for predicting no change", "least_change_taken_as_resolved": "26%"}, "mean bond length": {"bar": "missed, with an error in a change of 2.7% among films, against a bar of 2% and 22% for predicting no change", "least_change_taken_as_resolved": "4%"}, "mean coordination number": {"bar": "missed, with an error in a change of 13% (15% among films), against a bar of 10% and 69% for predicting no change", "least_change_taken_as_resolved": "17%"}}}, "known_limit": "In the comparison with measurements, five of nine films with much La or Zr had a calculated κ of 1.6 to 1.8 times the measured one, though two of LaLuO₃ had a third too little. So a rise in κ that comes from adding either may not be real.", "atoms_in_the_cell": {"La": 12, "O": 66, "Ti": 24}, "density_g_per_cm3": 5.02, "youngs_modulus_gpa": 113.939, "mean_coordination": 6.583, "mean_bond_length_angstrom": 2.21, "formation_energy_ev_per_atom": -3.531, "static_dielectric_constant": 28.894, "refractive_index": 2.269, "tauc_gap_ev": 4.274, "bulk_modulus_gpa": 109.789, "shear_modulus_gpa": 42.93, "electronic_dielectric_constant": 4.898, "hse06_gap_between_levels_at_gamma_ev": 3.974, "failures": [], "structure_from_the_learned_potential": {"cubic_cell_side_angstrom": 10.924, "positions_angstrom": {"La": [[4.011, 9.208, 6.326], [10.618, 6.809, 1.011], [1.813, 1.11, 4.883], [0.497, 6.938, 7.681], [6.949, 8.108, 1.16], [9.79, 9.802, 9.875], [7.764, 4.997, 6.018], [2.076, 3.97, 9.912], [4.85, 0.977, 0.142], [5.237, 3.089, 3.685], [9.57, 10.536, 2.612], [4.687, 6.355, 8.561]], "O": [[3.929, 9.972, 9.795], [5.405, 7.768, 10.32], [6.428, 10.215, 10.876], [5.889, 4.773, 7.334], [7.564, 7.213, 5.92], [5.929, 5.309, 4.382], [0.958, 9.408, 3.184], [3.113, 0.486, 6.878], [2.753, 8.057, 8.318], [5.565, 0.125, 5.241], [5.878, 8.163, 7.698], [10.701, 5.255, 9.628], [0.813, 3.844, 3.693], [8.5, 6.264, 0.086], [7.748, 8.725, 9.321], [10.62, 2.042, 9.473], [4.812, 9.326, 2.068], [1.239, 5.323, 5.705], [6.56, 4.027, 1.755], [9.415, 5.087, 2.851], [3.881, 6.571, 5.758], [3.414, 10.23, 4.096], [8.617, 6.349, 8.141], [0.861, 3.093, 1.01], [3.175, 7.477, 3.041], [1.398, 8.472, 5.856], [8.184, 3.601, 8.463], [9.386, 8.847, 1.037], [4.051, 3.487, 1.155], [5.052, 6.26, 1.854], [1.845, 5.493, 1.396], [2.469, 1.67, 10.451], [10.619, 1.092, 4.228], [5.631, 10.671, 7.939], [2.58, 2.109, 2.82], [5.451, 1.085, 2.506], [7.666, 3.21, 3.944], [0.483, 8.007, 9.862], [6.669, 1.951, 9.724], [8.377, 1.125, 5.628], [6.14, 4.754, 9.977], [4.327, 2.911, 8.951], [8.852, 0.934, 10.911], [9.785, 3.801, 5.424], [0.463, 6.767, 3.341], [9.315, 2.222, 2.377], [10.139, 6.702, 5.505], [3.461, 3.045, 5.762], [0.192, 0.557, 1.048], [7.271, 9.961, 3.225], [5.832, 2.22, 6.961], [2.446, 8.23, 0.669], [8.941, 3.62, 0.236], [1.977, 2.544, 7.892], [3.391, 4.785, 3.748], [7.636, 9.706, 6.347], [2.823, 10.748, 1.402], [3.705, 5.668, 10.629], [9.729, 8.964, 7.519], [9.635, 9.375, 4.793], [8.512, 0.524, 8.118], [8.074, 7.448, 3.221], [0.091, 0.544, 6.911], [1.217, 10.45, 9.248], [5.573, 8.23, 4.415], [2.699, 5.189, 7.802]], "Ti": [[6.138, 3.448, 8.596], [3.228, 6.717, 1.269], [7.837, 8.109, 7.598], [5.45, 10.412, 3.355], [2.903, 4.957, 5.986], [2.32, 9.041, 9.769], [8.884, 5.182, 9.63], [0.951, 1.165, 8.437], [5.222, 4.76, 0.672], [2.817, 9.318, 2.586], [0.262, 8.213, 4.557], [9.258, 2.324, 4.542], [5.78, 9.325, 9.44], [10.135, 2.225, 0.608], [1.844, 1.321, 1.169], [7.535, 8.422, 4.52], [8.325, 3.849, 2.163], [4.714, 6.553, 4.048], [8.43, 1.855, 9.316], [10.711, 5.361, 4.352], [6.624, 0.489, 6.656], [3.856, 2.081, 7.301], [2.144, 3.973, 2.592], [9.453, 10.464, 6.407]]}}, "structure_relaxed_by_dft": {"cubic_cell_side_angstrom": 10.859, "positions_angstrom": {"La": [[3.814, 9.093, 6.225], [10.607, 6.819, 0.973], [1.771, 1.268, 4.964], [0.464, 6.873, 7.641], [6.907, 8.093, 1.068], [9.692, 9.775, 9.75], [7.784, 5.0, 5.958], [2.125, 3.958, 9.877], [4.865, 1.047, 0.1], [5.243, 2.938, 3.843], [9.478, 10.46, 2.556], [4.684, 6.399, 8.491]], "O": [[3.857, 9.949, 9.72], [5.305, 7.816, 10.252], [6.409, 10.225, 10.715], [5.915, 4.861, 7.31], [7.453, 7.221, 5.928], [5.923, 5.246, 4.38], [0.85, 9.22, 3.054], [2.962, 0.401, 6.789], [2.677, 8.004, 8.247], [5.479, 0.34, 5.137], [5.706, 8.344, 7.625], [10.693, 5.246, 9.606], [0.85, 3.633, 3.742], [8.47, 6.256, 0.085], [7.658, 8.63, 9.241], [10.607, 2.115, 9.467], [4.751, 9.239, 2.029], [1.267, 5.212, 5.722], [6.484, 3.895, 1.765], [9.369, 4.985, 2.914], [3.85, 6.464, 5.741], [3.312, 10.186, 4.034], [8.688, 6.369, 8.081], [0.919, 3.06, 1.039], [3.145, 7.414, 3.048], [1.341, 8.397, 5.765], [8.191, 3.643, 8.407], [9.303, 8.804, 0.999], [3.935, 3.443, 1.016], [5.048, 6.197, 1.857], [1.856, 5.415, 1.401], [2.408, 1.612, 10.285], [10.417, 0.806, 4.501], [5.359, 0.159, 7.884], [2.639, 2.031, 2.813], [5.403, 1.068, 2.442], [7.634, 3.163, 3.978], [0.449, 7.974, 9.803], [6.686, 2.044, 9.722], [8.279, 1.197, 5.64], [6.122, 4.779, 9.928], [4.386, 2.832, 8.867], [8.849, 0.937, 10.858], [9.78, 3.709, 5.468], [0.498, 6.618, 3.34], [9.33, 2.193, 2.433], [10.046, 6.574, 5.462], [3.571, 2.955, 5.79], [0.226, 0.56, 1.089], [7.185, 9.881, 3.189], [5.967, 2.362, 6.83], [2.376, 8.131, 0.673], [8.921, 3.616, 0.298], [2.074, 2.491, 7.802], [3.412, 4.69, 3.71], [7.555, 9.75, 6.292], [2.788, 10.618, 1.327], [3.713, 5.677, 10.553], [9.639, 8.952, 7.4], [9.469, 9.217, 4.705], [8.432, 0.568, 8.074], [7.929, 7.327, 3.175], [0.069, 0.567, 6.998], [1.184, 10.367, 9.237], [5.478, 8.191, 4.41], [2.706, 5.166, 7.826]], "Ti": [[6.167, 3.497, 8.517], [3.219, 6.646, 1.272], [7.87, 8.172, 7.509], [5.361, 10.34, 3.305], [2.94, 4.844, 6.049], [2.256, 8.961, 9.726], [8.88, 5.204, 9.551], [1.042, 1.192, 8.475], [5.199, 4.697, 0.677], [2.734, 9.224, 2.561], [0.177, 8.097, 4.494], [9.228, 2.318, 4.506], [5.629, 9.347, 9.321], [10.138, 2.231, 0.6], [1.887, 1.282, 1.138], [7.466, 8.361, 4.456], [8.274, 3.793, 2.171], [4.702, 6.475, 4.027], [8.42, 1.889, 9.271], [10.729, 5.23, 4.359], [6.579, 0.544, 6.566], [4.022, 1.845, 7.315], [2.18, 3.871, 2.583], [9.448, 10.579, 6.21]]}}, "run_times": ["melt and quench on the learned potential PET-MAD-S 1.6 (with VASP's single points, to correct its pressure), 6 runs (99 to 102 atoms): 6,463 to 9,199 s each on 4 vCPUs (AMD EPYC).", "r²SCAN+rVV10 relaxation in VASP, 6 runs (99 to 102 atoms): 442 to 1,489 s each on 16 vCPUs (AMD EPYC, Intel Xeon).", "r²SCAN response to a field in VASP, 4 runs (99 to 102 atoms): 1,563 to 3,295 s each on 16 vCPUs (AMD EPYC, Intel Xeon).", "r²SCAN response to a field in VASP (again, by damped steps, as the Born charges had missed their sum rule) (99 atoms): 4,267 s on 16 vCPUs (AMD EPYC).", "r²SCAN+rVV10 force constants in VASP, 4 runs (99 to 102 atoms): 864 to 1,330 s each on 16 vCPUs (AMD EPYC, Intel Xeon).", "r²SCAN+rVV10 elastic constants in VASP, 6 runs (99 to 102 atoms): 1,382 to 2,035 s each on 16 vCPUs (AMD EPYC, Intel Xeon).", "HSE06 levels in VASP, 4 runs (99 to 102 atoms): 308 to 578 s each on 16 vCPUs (AMD EPYC, Intel Xeon).", "r²SCAN optical spectrum in VASP, 4 runs (99 to 102 atoms): 1,094 to 2,022 s each on 16 vCPUs (AMD EPYC)."]}